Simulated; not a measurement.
{"formula": "Mn5Pd6In", "space_group": "P2/m", "property": "relaxed structure and formation energy", "method": {"name": "r²SCAN", "program": "dft", "known_error": "On magnetic metals in our tests, it missed measured formation enthalpies by 0.08 eV per atom and volumes by 2% on average. Its competing phases and elements may have used any of our builds. Put on one zero, their energies agreed within 0.13 meV per atom in nine of ten, but about one magnetic run in fifty ended in another state."}, "notes": ["A learned potential took the relaxation's first steps, and DFT finished it. No distortion of lower symmetry was looked for, except any that an order of spins or orbitals brings, so the crystal may be unstable against one.", "The hull is built from a list of measured and predicted phases of these elements, in the same method. Most of those were relaxed by a learned potential and then loosely by DFT, which in a few left the potential's cell as it was.", "In our tests the cohesive energies of 22 transition metals missed by 0.4 eV per atom on average, and a compound carries its elements' errors in proportion.", "The states at the Fermi level are averaged over about 0.1 eV.", "A label such as Mn1 counts that element's sites, in the structure's order.", "The formation energy is relative to antiferromagnetic δ-Mn (lower in r²SCAN than its usual form), fcc Pd (ferromagnetic in r²SCAN, unlike the real metal; the moments lower that metal by about 10 meV per Pd atom) and tetragonal In.", "Our list of phases has no other structure of this formula, so none was compared.", "r²SCAN can give a metal moments that are too large, or that the real one lacks, and can choose the wrong order.", "r²SCAN's large moments on Mn made several metals' volumes over 5% too large in our tests."], "structure": {"cell": {"a": 4.635, "b": 5.82, "c": 6.843, "beta": 97.2}, "sites": [["Mn", "1a", 0, 0, 0], ["Mn", "2m", 0.3373, 0, 0.6658], ["Mn", "2n", 0.3406, 0.5, 0.661], ["Pd", "2j", 0.5, 0.2435, 0], ["Pd", "4o", 0.1643, 0.2461, 0.3376], ["In", "1b", 0, 0.5, 0]], "relaxed_in": "r²SCAN", "before_relaxation": {"source": "a calculated one from the Alexandria database", "space_group": "P2/m", "cell": {"a": 4.437, "b": 6.351, "c": 6.891, "beta": 104.98}, "sites": [["Mn", "1a", 0, 0, 0], ["Mn", "2m", 0.328, 0, 0.6656], ["Mn", "2n", 0.3295, 0.5, 0.666], ["Pd", "2j", 0.5, 0.2381, 0], ["Pd", "4o", 0.1746, 0.2464, 0.3401], ["In", "1b", 0, 0.5, 0]]}}, "values": {"formation_energy_eV_per_atom": -0.519, "energy_above_hull_meV_per_atom": 32, "cohesive_energy_eV_per_atom": 4.11, "band_gap_eV": 0.0, "states_at_fermi_level_per_eV_per_atom": 0.43, "unenhanced_sommerfeld_coefficient_mJ_per_K2_per_mol_of_atoms": 1.01, "density_g_per_cm3": 9.32, "volume_Å3_per_atom": 15.26, "magnetic_order": "antiferromagnetic", "kind_of_order_is_decided_in_this_method": true, "net_moment_μB_per_formula_unit": 0.0, "dimensions_of_bonding": 3, "is_polar": false, "nearest_neighbours_Å": {"Mn–Pd": 2.7, "Pd–In": 2.76}, "neighbours": {"Mn1": "8 Pd (4 at 2.72 and 4 at 2.74 Å), 2 In at 2.91 Å and 2 Mn at 2.93 Å [cuboctahedron]", "Mn2": "8 Pd (2 at 2.70, 4 at 2.72 and 2 at 2.73 Å) and 4 Mn (1 at 2.88, 2 at 2.91 and 1 at 2.93 Å) [cuboctahedron]", "Mn3": "8 Pd at 2.70 to 2.78 Å, 3 Mn (1 at 2.80 and 2 at 2.91 Å) and 1 In at 2.96 Å [cuboctahedron]", "Pd1": "6 Mn (4 at 2.72 and 2 at 2.78 Å), 2 In at 2.76 Å and 4 Pd (1 at 2.83, 2 at 2.94 and 1 at 2.99 Å) [cuboctahedron]", "Pd2": "7 Mn at 2.70 to 2.77 Å, 1 In at 2.77 Å and 4 Pd at 2.85 to 2.96 Å [cuboctahedron]", "In": "8 Pd (4 at 2.76 and 4 at 2.77 Å) and 4 Mn (2 at 2.91 and 2 at 2.96 Å) [cuboctahedron]"}, "lowest_mixture_of_other_formulas": [{"formula": "MnPd", "space_group": "P4/mmm", "share_of_atoms": 0.667, "formation_energy_eV_per_atom": -0.544, "structure_is_from": "the Materials Project"}, {"formula": "Pd2MnIn", "space_group": "Fm-3m", "share_of_atoms": 0.333, "formation_energy_eV_per_atom": -0.563, "structure_is_from": "the Materials Project"}], "energy_above_that_mixture_meV_per_atom": 32}, "run_times": {"relaxation_and_ground_state": ["The learned potential PET-OMat, first guess at the structure, which DFT may not use (12 atoms): 12 s on 4 vCPUs (AMD EPYC).", "r²SCAN single point (12 atoms, 60 k-points, spin-polarised): 36 s on 4 vCPUs (Intel Xeon).", "r²SCAN single point, 61 runs (spin-polarised): from 8 s (12 atoms, 240 k-points, light settings) to 2.0 min (24 atoms, 144 k-points, light settings) on 16 vCPUs, summing to 37 min.", "r²SCAN relaxation, 6 runs (spin-polarised): from 31 s (12 atoms, 192 k-points, 10 steps) to 3.3 min (24 atoms, 96 k-points, 10 steps) on 16 vCPUs, summing to 11 min.", "r²SCAN single point with band energies (24 atoms, 240 k-points, bands at 176 k-points, spin-polarised): 1.8 min on 16 vCPUs (AMD EPYC).", "Together these used 14 vCPU-hours."]}}